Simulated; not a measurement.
{"material": "amorphous Sb₅₀Ge₁₉Se₃₁", "family": "infrared chalcogenide glasses", "design": {"base": "Sb", "second": "Ge", "second_percent": 19, "third": "Se", "third_percent": 31, "fourth": null, "fourth_percent": 0}, "nominal_atomic_percent": {"Ge": 19.0, "Sb": 50.0, "Se": 31.0}, "method": "One cell of this glass, which learned potentials quenched from the melt and DFT then relaxed. One cell's values scatter about the glass's. The melts were cooled under a load, which was chosen to bring six trial glasses near their measured densities. So fast a quench leaves more disorder than a real glass has, and the composition may really crystallise or unmix. The cells were relaxed in r²SCAN+rVV10 at one k-point, without spin, first by VASP and then more tightly by our DFT code, which moved this cell's atoms by up to 0.26 Å. The density, the neighbours, the spectrum and HSE06's levels are our DFT code's, of the cells as it left them. The moduli, the formation energy and any dielectric constant are VASP's, of the cells as VASP had left them. A cell counts as relaxed if no force is over 0.15 eV/Å. A learned potential proposes how the ions follow a strain or a field, and directions in which it slides are pinned. That can leave one cell's modulus a fifth too high. The moduli are Voigt's averages, an upper bound. Neighbours are counted within 0.4 Å of the sum of their covalent radii but not across four-membered rings, and their means are over the atoms. The mean bond length averages each kind of bond's median. The formation energy is from the elements' crystals and molecules, whose runs had their own cutoff and k-meshes, with no correction. The electrons' responses are plain r²SCAN's. The spectrum is our DFT code's, of independent electrons on a 2×2×2 mesh, with the empty bands raised by HSE06's shift. Tauc's line is fitted where α is 100,000 to 400,000 per cm. The index is at 1550 nm, from that spectrum alone. The index leaves out the defects' absorption, below the Tauc gap or under 0.25 eV in r²SCAN. A nearly gapless cell's index can be a fifth from the others'. In plain r²SCAN this cell's gap is 0.38 eV at Γ, but 0.05 eV on the spectrum's mesh, so a gap at Γ overstates its band gap.", "check_against_measurements": {"summary": "Against measurements on chalcogenide films and glasses, this method's mean error, and its root-mean-square error in a change, were: density 3% low and 4% (32 cases, and 1 with no value); Young's modulus 14% low and 20% (32 cases); index 7% high and 11% (18 cases); dielectric constant κ 4% high and 24% (8 cases, and 2 with no value); Tauc gap 22% low and 29% (27 cases). Over amorphous materials of all sorts, they were 1% high and 2% for 50 bond lengths, and 1% high and 13% for 53 coordination numbers. Between like materials the Tauc gap did no better than predicting no change. There were too few cases to judge dielectric constant κ. No formation energy or thermal conductivity was compared. The check didn't have our DFT code's relaxation, spectra and levels, so the errors with those are untested.", "properties": {"density": {"bar": "met", "least_change_taken_as_resolved": "10%"}, "Young's modulus": {"bar": "missed, with an error in a change of 20%, against a bar of 13% and 44% for predicting no change", "least_change_taken_as_resolved": "22%"}, "refractive index": {"bar": "missed, with an error in a change of 11%, against a bar of 3.5% and 22% for predicting no change", "least_change_taken_as_resolved": "13%"}, "mean bond length": {"bar": "missed, with an error in a change of 2.7% among films, against a bar of 2% and 22% for predicting no change", "least_change_taken_as_resolved": "4%"}, "mean coordination number": {"bar": "missed, with an error in a change of 13% (15% among films), against a bar of 10% and 69% for predicting no change", "least_change_taken_as_resolved": "17%"}}, "failed": {"Tauc gap, between like materials": "an error in a change of 29%, against a bar of 9% and 24% for predicting no change"}}, "atoms_in_the_cell": {"Ge": 19, "Sb": 50, "Se": 31}, "density_g_per_cm3": 5.549, "youngs_modulus_gpa": null, "mean_coordination": 3.02, "mean_bond_length_angstrom": 2.699, "formation_energy_ev_per_atom": 0.004, "refractive_index": 5.021, "bulk_modulus_gpa": null, "shear_modulus_gpa": null, "hse06_gap_between_levels_at_gamma_ev": 0.542, "failures": ["It gave no response to a field. As VASP had left it, its gap in r²SCAN is under 0.25 eV, which is too narrow for a finite field."], "structure_from_the_learned_potential": {"cubic_cell_side_angstrom": 14.272, "positions_angstrom": {"Ge": [[4.062, 3.419, 6.265], [4.889, 3.788, 2.635], [2.689, 10.698, 11.403], [0.056, 2.039, 11.145], [7.725, 14.088, 6.666], [1.487, 8.815, 13.805], [6.898, 12.129, 7.981], [1.09, 6.614, 7.225], [13.665, 13.872, 6.597], [8.605, 10.297, 8.46], [8.776, 0.556, 12.883], [0.148, 11.689, 2.067], [7.067, 8.184, 11.694], [5.046, 7.678, 0.617], [2.998, 1.522, 7.538], [10.883, 3.585, 5.738], [5.293, 12.671, 9.894], [7.071, 9.698, 5.438], [12.92, 2.759, 1.981]], "Sb": [[14.227, 2.548, 4.32], [10.905, 6.106, 11.478], [11.917, 1.104, 5.211], [11.27, 10.201, 11.638], [9.571, 9.633, 2.789], [7.737, 0.508, 3.968], [11.659, 13.095, 11.076], [6.842, 12.393, 2.196], [5.845, 5.073, 9.431], [3.325, 9.792, 4.242], [1.297, 7.834, 3.643], [10.883, 10.216, 7.028], [8.359, 6.413, 10.116], [2.58, 5.538, 5.265], [7.417, 4.8, 0.158], [12.44, 12.273, 8.33], [1.4, 12.346, 5.603], [3.353, 4.715, 11.553], [12.426, 9.063, 2.522], [3.722, 0.702, 10.033], [1.593, 4.857, 13.951], [10.402, 13.847, 3.239], [5.923, 11.65, 12.333], [1.871, 0.188, 3.669], [5.997, 9.501, 2.987], [2.369, 3.336, 1.975], [2.543, 1.261, 14.253], [4.986, 7.011, 5.796], [8.326, 3.093, 12.048], [5.17, 7.773, 8.721], [0.223, 10.238, 8.82], [2.728, 10.912, 1.66], [10.329, 1.984, 1.591], [6.006, 6.222, 2.809], [11.117, 3.488, 12.602], [7.862, 7.914, 7.511], [6.444, 4.58, 6.658], [4.608, 2.231, 12.348], [10.755, 7.806, 13.824], [9.16, 11.374, 5.025], [9.114, 6.414, 3.681], [9.201, 2.008, 9.057], [12.899, 5.316, 5.064], [6.444, 13.971, 13.963], [0.349, 1.674, 7.928], [14.24, 2.474, 13.742], [13.761, 6.443, 10.463], [10.356, 5.456, 1.174], [12.182, 8.64, 9.382], [0.955, 14.046, 10.089]], "Se": [[5.408, 11.056, 6.482], [14.245, 14.027, 1.868], [1.949, 7.321, 9.311], [13.237, 11.08, 4.096], [11.159, 7.405, 5.041], [9.19, 11.64, 1.173], [8.723, 10.146, 10.881], [0.314, 10.761, 11.446], [2.642, 7.161, 1.109], [3.568, 13.784, 6.41], [5.512, 5.925, 13.044], [12.831, 5.199, 1.936], [0.271, 8.537, 6.087], [8.179, 8.19, 13.923], [1.351, 3.792, 10.101], [12.932, 10.719, 0.506], [10.963, 0.308, 13.837], [3.441, 12.379, 12.874], [6.368, 2.619, 1.139], [4.782, 2.115, 4.378], [12.097, 2.493, 10.338], [9.112, 13.642, 10.787], [13.453, 5.235, 7.667], [9.925, 4.263, 7.81], [14.105, 6.997, 13.042], [3.886, 13.14, 2.334], [9.101, 3.671, 4.141], [6.78, 1.633, 8.025], [10.014, 0.06, 7.362], [3.337, 8.573, 12.183], [3.542, 11.123, 9.246]]}}, "structure_relaxed_by_dft": {"cubic_cell_side_angstrom": 14.37, "positions_angstrom": {"Ge": [[3.88, 3.386, 6.449], [4.8, 4.206, 2.669], [2.71, 10.839, 11.5], [0.295, 2.251, 11.006], [7.541, 14.136, 6.597], [1.748, 8.902, 14.019], [6.746, 12.135, 7.896], [1.009, 6.658, 7.4], [13.65, 13.77, 6.555], [8.543, 10.36, 8.445], [8.864, 0.483, 13.059], [0.247, 11.815, 1.893], [7.106, 8.094, 11.887], [5.267, 7.708, 0.409], [2.942, 1.348, 7.559], [10.928, 3.626, 5.931], [5.317, 12.775, 9.937], [7.03, 9.659, 5.491], [13.312, 2.769, 2.055]], "Sb": [[14.272, 2.403, 4.627], [10.961, 6.028, 11.717], [11.855, 1.123, 5.438], [11.115, 10.146, 11.764], [9.372, 9.775, 2.703], [7.741, 0.633, 3.932], [11.692, 12.989, 11.252], [6.973, 12.698, 2.189], [6.06, 5.073, 9.436], [3.076, 9.955, 4.103], [1.06, 8.008, 3.774], [10.848, 10.262, 7.076], [8.554, 6.501, 10.195], [2.445, 5.441, 5.493], [7.609, 4.766, 14.357], [12.353, 12.335, 8.451], [1.479, 12.208, 5.525], [3.467, 4.813, 11.173], [12.741, 9.182, 2.841], [3.675, 0.6, 10.077], [1.682, 4.983, 13.645], [10.434, 14.084, 3.368], [5.931, 11.911, 12.473], [1.848, 0.099, 3.705], [6.271, 9.406, 2.936], [2.299, 3.682, 1.776], [2.64, 1.504, 14.28], [4.888, 6.903, 5.901], [8.387, 2.93, 12.106], [5.275, 7.764, 8.656], [0.058, 10.363, 9.01], [2.847, 11.097, 1.525], [10.609, 2.028, 1.642], [6.366, 6.445, 2.621], [11.221, 3.31, 12.615], [7.908, 7.95, 7.456], [6.329, 4.422, 6.647], [4.587, 2.378, 12.222], [10.921, 7.727, 14.042], [9.074, 11.409, 5.083], [9.318, 6.529, 3.954], [9.165, 1.843, 9.08], [13.023, 5.237, 5.266], [6.463, 14.242, 14.11], [0.269, 1.446, 7.902], [0.057, 2.634, 13.633], [13.827, 6.461, 10.649], [10.468, 5.528, 1.477], [12.212, 8.626, 9.558], [0.93, 14.125, 10.253]], "Se": [[5.256, 10.95, 6.434], [0.083, 14.144, 1.651], [1.825, 7.491, 9.467], [13.444, 11.429, 4.034], [11.359, 7.352, 5.314], [9.29, 11.862, 1.161], [8.651, 10.176, 10.868], [0.336, 10.732, 11.612], [2.934, 7.344, 1.191], [3.661, 13.883, 6.244], [5.603, 5.821, 13.052], [12.918, 5.259, 2.208], [0.224, 8.603, 6.224], [8.384, 8.275, 14.0], [1.642, 3.811, 9.625], [13.166, 10.456, 0.566], [11.093, 0.336, 13.987], [3.435, 12.62, 12.907], [6.489, 2.927, 1.461], [4.469, 2.388, 4.272], [12.305, 2.516, 10.338], [9.168, 13.573, 11.012], [13.453, 5.317, 7.894], [9.891, 4.173, 8.016], [0.038, 7.073, 13.239], [3.908, 13.347, 2.252], [9.291, 3.866, 4.221], [6.719, 1.53, 8.156], [9.816, 14.24, 7.389], [3.551, 8.81, 12.329], [3.58, 11.179, 9.341]]}}, "structure_as_vasp_had_left_it": {"cubic_cell_side_angstrom": 14.377, "positions_angstrom": {"Ge": [[3.85, 3.451, 6.472], [4.731, 4.131, 2.683], [2.739, 10.813, 11.494], [0.266, 2.267, 10.978], [7.613, 14.146, 6.614], [1.717, 8.918, 14.027], [6.799, 12.165, 7.927], [0.974, 6.737, 7.354], [13.679, 13.828, 6.592], [8.559, 10.376, 8.497], [8.889, 0.441, 13.068], [0.239, 11.821, 1.945], [7.129, 8.097, 11.943], [5.272, 7.677, 0.449], [2.96, 1.42, 7.629], [10.922, 3.641, 5.862], [5.335, 12.79, 9.945], [7.051, 9.632, 5.503], [13.336, 2.745, 2.049]], "Sb": [[14.297, 2.438, 4.638], [10.988, 6.014, 11.681], [11.872, 1.123, 5.371], [11.162, 10.17, 11.781], [9.544, 9.795, 2.729], [7.724, 0.58, 3.932], [11.711, 13.02, 11.206], [6.94, 12.617, 2.224], [6.072, 5.03, 9.472], [3.202, 9.99, 4.124], [1.184, 8.043, 3.748], [10.858, 10.233, 7.109], [8.552, 6.493, 10.225], [2.423, 5.526, 5.442], [7.601, 4.678, 0.032], [12.414, 12.3, 8.434], [1.477, 12.355, 5.61], [3.485, 4.817, 11.212], [12.643, 9.204, 2.726], [3.669, 0.601, 10.121], [1.685, 5.001, 13.686], [10.425, 14.016, 3.33], [5.95, 11.895, 12.473], [1.84, 0.17, 3.698], [6.029, 9.352, 3.008], [2.242, 3.594, 1.772], [2.589, 1.45, 14.247], [4.865, 6.975, 5.999], [8.369, 2.898, 12.142], [5.291, 7.749, 8.788], [0.11, 10.3, 8.98], [2.845, 11.127, 1.54], [10.611, 1.99, 1.628], [6.231, 6.414, 2.749], [11.212, 3.303, 12.625], [7.915, 7.958, 7.533], [6.314, 4.471, 6.648], [4.591, 2.369, 12.264], [10.967, 7.725, 14.005], [9.104, 11.385, 5.098], [9.275, 6.494, 3.739], [9.179, 1.893, 9.063], [13.006, 5.3, 5.215], [6.484, 14.205, 14.142], [0.272, 1.518, 7.911], [0.029, 2.659, 13.605], [13.856, 6.439, 10.635], [10.532, 5.442, 1.342], [12.218, 8.612, 9.568], [0.915, 14.133, 10.248]], "Se": [[5.327, 11.035, 6.406], [0.082, 14.16, 1.688], [1.821, 7.525, 9.439], [13.422, 11.38, 4.031], [11.274, 7.355, 5.171], [9.312, 11.879, 1.189], [8.678, 10.173, 10.925], [0.364, 10.732, 11.59], [2.893, 7.326, 1.177], [3.628, 13.879, 6.376], [5.617, 5.778, 13.106], [12.948, 5.235, 2.223], [0.2, 8.672, 6.166], [8.418, 8.249, 14.046], [1.646, 3.851, 9.637], [13.145, 10.582, 0.526], [11.145, 0.332, 13.952], [3.451, 12.601, 12.909], [6.466, 2.858, 1.522], [4.444, 2.359, 4.338], [12.286, 2.535, 10.311], [9.18, 13.603, 10.971], [13.418, 5.413, 7.874], [9.903, 4.201, 7.957], [0.019, 7.078, 13.24], [3.921, 13.391, 2.224], [9.244, 3.842, 4.179], [6.741, 1.547, 8.117], [9.895, 14.306, 7.402], [3.546, 8.786, 12.365], [3.64, 11.148, 9.343]]}}, "notes_on_the_results": {"why_null": "Values of youngs_modulus_gpa, bulk_modulus_gpa and shear_modulus_gpa that aren't known to be sound are left out."}, "run_times": ["melt and quench on a learned NEP in LAMMPS, and an anneal on PET-MAD-S 1.6, 6 runs (100 atoms): 814 to 1,138 s each on 4 vCPUs (AMD EPYC, Intel Xeon).", "r²SCAN+rVV10 relaxation in our DFT code, 6 runs (100 atoms): 107 to 404 s each on 8 vCPUs (AMD EPYC, Intel Xeon).", "r²SCAN optical spectrum and HSE06 levels in our DFT code, 6 runs (100 atoms): 123 to 254 s each on 16 vCPUs (AMD EPYC, Intel Xeon)."]}